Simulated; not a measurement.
{"fragment": "H2", "formula": "H2", "covered_by": "CH2CHCH2*, 3 in the cell, or 2.7 a nm²", "face": "Mo(110)", "about": "Part of a network of reactions for the thermal atomic layer deposition of Mo on itself. The slab was cut from the crystal at rev-vdW-DF2's lattice (a = 3.149 Å), and is 6.7 Å thick, with its lowest 50% of atoms held. In rev-vdW-DF2's tests of this slab with Cl, CO and an adatom, a finer k-mesh than the energies' moved an energy of adsorption by up to 0.03 eV (1.5%), a wider cell (where the site was the same) by 0.02 eV (0.8%), and more held layers by 0.02 eV (0.9%), where the percentages are of those energies' mean size. ", "method": "Plane-wave PAW DFT in our DFT code. rev-vdW-DF2 made the structures and vibrations, from starts that learned potentials proposed, and r²SCAN+rVV10, optB88-vdW and RPBE are single points on those structures. optB88-vdW is close kin to rev-vdW-DF2, so their agreement shows little. RPBE has no dispersion, so it binds large fragments too weakly, to the slab and to each other. A star marks what is adsorbed. Energies are electronic, with no zero-point energy unless they say so. PET-MAD ran with D3 dispersion. The slab is Mo64, with its lowest 32 atoms held, in a cell of 1.12 nm² by 22.5 Å, with a dipole correction. Its k-mesh is 2×2 shifted for structures and 3×3 for energies, which are extrapolated from a Gaussian smearing of 0.2 eV. Each energy had a search for lower electronic states. rev-vdW-DF2's also tested for a magnet, and the other methods have spin only where it found one. In a bond or a structure the slab's atoms are marked (s) and the layer's (l), and z is from the slab's highest atom under the layer alone. Atoms count as bonded within 1.22 times the sum of their covalent radii plus 0.1 Å, and hollows of different stacking aren't told apart. Wavenumbers are with the slab held still, so by the reduced mass the stretch of a bond to one of its atoms is too low, by up to about half where that atom is much the lighter. The layer is held still too, so the stretch of a heavy atom's bond to one of its light atoms can be several times too low. The layer's copies are spectators, and whatever the equation names is added to them. Every structure has that same count, which stay whole on the slab but are arranged anew, and its energy is taken against the layer alone, as its own search arranged it, which needn't be the lowest way. What is added can squeeze the spectators into the rest of a small cell, which can cost more than on a wide face at this coverage. Only a metal atom that is added, bare or in a complex, may bond to spectators, and not if one of its ligands is their like. Any other bond to one counts as another species, and so as another step. Whether such a layer would form, or last at a process's temperature, isn't tested here.", "the_layer_alone_in_rev-vdW-DF2": {"copies_by_their_bonds": {"C to 1 Mo; C to 2 Mo; C to 3 Mo; H to 1 Mo (×2)": 2, "C to 1 Mo; C to 3 Mo (×2); H to 1 Mo (×2)": 1}}, "known_errors": ["Against 9 binding energies of H, O and small molecules on Ru, Rh and Ir, derived from measurements, the mean absolute error was 0.33 eV (29% of the mean size) in rev-vdW-DF2, 0.49 (43%) in r²SCAN+rVV10, 0.33 (29%) in optB88-vdW and 0.29 (25%) in RPBE. In rev-vdW-DF2, all of them were too strong. RPBE's error is mostly that of NH₃ and two alkanes, which it binds too weakly or not at all. In rev-vdW-DF2, 7 differences between them of over 0.2 eV (0.61 on average) were 25% off, and 100% had the right sign. So rev-vdW-DF2 missed our pass mark (0.2 eV and 25%, with differences under 50% off and 85% right in sign). Trends between faces are barely tested. No measured case had a halogen, a precursor or a large ligand, or was on Mo or a compound.", "That check is of clean faces. Among spectators only two values were checked, water's binding among O on Ru and CO's barrier to burning among O on Rh (with 0.44 of a layer, against the measured 0.5), and the mean absolute error was 0.18 eV (20% of the mean size) in rev-vdW-DF2, 0.33 (37%) in r²SCAN+rVV10, 0.18 (21%) in optB88-vdW and 0.27 (30%) in RPBE. These are too few for a pass.", "A lower arrangement may exist. A fragment that is no step's reactant has seldom had such a start.", "Of 161 random states and tops on covered faces, a search twice as long from another seed found one lower by over 0.1 eV for 29 (18%), by 1.12 eV at most, and only a higher one for 25. It found one for 1 of the 2 that had none.", "In 14 random cases with no spin in the narrower cells, VASP's r²SCAN+rVV10 gave the saddles' heights over their two ends within 0.008 eV of this program's on average (1.0% of their mean size), and 0.04 eV at worst."], "search": "The learned potential PET-MAD relaxed 56 starts, and then 32 changes to the lowest. The starts brought the free molecule down onto the layer or into a hole in it, or took its poses from the clean face, so a lower form may lie behind a barrier. Some were set aside, as it broke up (2 starts). Another learned potential relaxed the lowest again. DFT relaxed 4 of the proposed structures.", "reaction": "H2(g) → H2*", "its_energy_eV": {"covered": {"rev-vdW-DF2": -0.4, "r²SCAN+rVV10": -0.52, "optB88-vdW": -0.35, "RPBE": -0.17, "range": "0.35 eV, 97% of their mean size (0.17 eV without RPBE)", "signs": "agree"}, "clean": {"rev-vdW-DF2": -0.4, "r²SCAN+rVV10": -0.49, "optB88-vdW": -0.35, "RPBE": -0.21}}, "rise_from_the_clean_face_eV": {"rev-vdW-DF2": 0.0, "r²SCAN+rVV10": -0.03, "optB88-vdW": 0.0, "RPBE": 0.04, "range": "0.07 eV, of values near zero (0.03 eV without RPBE)", "signs": "too near zero to tell"}, "entrance": "PET-MAD pressed the molecule through the layer onto the slab and lifted it off in several ways, and DFT relaxed only the highest point of the lowest one or two, with the height of its centre held and springs that keep its bonds from stretching far, which can raise it. A point whose layer then moved by over 0.8 Å is passed over, so the easiest way in may be lower. It lay 4.5 Å from the slab, and at -0.05 eV against the free molecule in rev-vdW-DF2. So no clear barrier over the gas was seen, but the potential may hide one further in.", "in_rev-vdW-DF2": {"bonded": "H to 1 Mo (×2)", "bonded_on_the_clean_face": "H to 1 Mo (×2)", "bonds_to_the_slab_Å": {"H1–Mo(s)": [1.9], "H2–Mo(s)": [1.89]}, "own_bonds_Å": {"H1–H2": 0.89}, "bader_charge_e": -0.21, "bader_charges_e": {"H1": -0.1, "H2": -0.11}, "work_function_eV": {"the_layer_alone": 3.64, "with_it": 3.59}, "wavenumbers_cm-1": "206 264 386 841 1537 2306", "to_the_nearest_spectators_Å": ["H2–H(l) 2.78", "H2–H(l) 2.80", "H2–H(l) 3.08"], "structure_Å": "H1 0.00 0.00 1.72; H2 0.46 -0.77 1.78; Mo(s) 0.17 -0.58 -0.08; H(l) 3.12 0.00 1.91; H(l) 1.55 -3.32 2.11; H(l) -1.07 -3.22 2.84"}, "doubts": ["Some of these results are doubtful; see the notes after them."], "notes_on_the_results": {"doubts": ["On PET-MAD 17 of 40 starts of H2* on the clean face broke up, so it may split as it lands. Its state is only the lowest that stayed whole."]}, "run_times": ["a search for a fragment's layers with the learned potential PET-MAD (128 atoms): 2,305 s on 16 vCPUs (AMD EPYC).", "anneals by molecular dynamics, and relaxations with a learned potential, and not DFT (88 atoms): 115 s on one shared H100.", "relaxations with a learned potential, and not DFT, 2 runs (88 to 90 atoms): 1 s each on one shared H100.", "rev-vdW-DF2 relaxation of a slab in our DFT code, 8 runs (88 to 90 atoms): 65 to 522 s each on 16 vCPUs (AMD EPYC, Intel Xeon).", "rev-vdW-DF2 single point on a slab in our DFT code, with a search for lower electronic states, 6 runs (88 to 90 atoms): 32 to 852 s each on 16 vCPUs (AMD EPYC, Intel Xeon).", "a search for a fragment's poses with the learned potential PET-MAD (66 atoms): 113 s on 16 vCPUs (AMD EPYC).", "a search for a fragment's poses among spectators with the learned potential PET-MAD (90 atoms): 492 s on 16 vCPUs (AMD EPYC).", "r²SCAN+rVV10 single point on a slab in our DFT code, with a search for lower electronic states, 4 runs (88 to 90 atoms): 117 to 405 s each on 16 vCPUs (AMD EPYC, Intel Xeon).", "optB88-vdW single point on a slab in our DFT code, with a search for lower electronic states, 4 runs (88 to 90 atoms): 41 to 71 s each on 16 vCPUs (AMD EPYC, Intel Xeon).", "RPBE single point on a slab in our DFT code, with a search for lower electronic states, 4 runs (88 to 90 atoms): 41 to 98 s each on 16 vCPUs (AMD EPYC, Intel Xeon).", "rev-vdW-DF2 force constants of an adsorbate by finite differences in our DFT code (90 atoms): 169 s on 16 vCPUs (AMD EPYC).", "rev-vdW-DF2 relaxation with a molecule's height held in our DFT code, with the learned potential PET-MAD choosing the steps, 2 runs (90 atoms): 149 to 212 s each on 16 vCPUs (Intel Xeon)."]}